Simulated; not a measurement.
{"material": "amorphous As₄₀Ge₂₅Se₃₅", "nominal_atomic_percent": {"As": 40.0, "Ge": 25.0, "Se": 35.0}, "how_its_cells_were_made": "A learned potential (a NEP) cooled 6 melts of about 100 atoms (starting temperature 1200 K) at 0.7 K/ps, under 0.3 GPa, and another, PET-MAD, annealed them. VASP, in r²SCAN+rVV10 without spin, then relaxed each glass's atoms and volume at 0 K. The melts were cooled under a load, which was chosen to bring six trial glasses near their measured densities. So fast a quench leaves more disorder than a real glass has, and the composition may really crystallise or unmix.", "cell": "Number 3 of 6. One cell's values scatter about the glass's.", "atoms_in_the_cell": {"As": 40, "Ge": 25, "Se": 35}, "structure": {"method": "A learned potential's quench, last relaxed in r²SCAN+rVV10 by our DFT code.", "cubic_cell_side_angstrom": 14.045, "positions_angstrom": {"As": [[0.95, 10.75, 10.69], [12.73, 0.22, 0.95], [2.01, 5.81, 2.85], [3.12, 0.48, 6.29], [4.15, 4.41, 0.06], [7.85, 5.47, 13.21], [11.22, 9.13, 4.88], [6.2, 3.61, 12.89], [0.23, 8.39, 10.37], [8.74, 6.4, 7.55], [5.93, 8.21, 5.84], [9.64, 0.69, 12.88], [0.58, 5.22, 8.02], [13.52, 6.41, 1.05], [0.86, 13.55, 6.32], [5.41, 4.79, 6.08], [13.96, 7.1, 3.37], [7.86, 10.32, 9.57], [2.62, 7.75, 1.3], [9.06, 6.13, 5.16], [7.43, 4.33, 4.72], [11.1, 5.87, 1.38], [4.68, 6.56, 4.45], [14.03, 11.02, 12.9], [8.73, 3.7, 1.66], [7.86, 8.12, 4.34], [7.22, 7.01, 11.37], [13.49, 11.56, 8.95], [13.35, 9.2, 8.19], [4.73, 6.74, 0.5], [6.42, 5.65, 2.86], [5.02, 3.69, 2.32], [12.09, 5.42, 3.64], [0.81, 4.35, 1.23], [12.05, 0.19, 12.63], [13.63, 0.87, 9.54], [9.01, 9.91, 5.59], [6.72, 2.41, 0.99], [13.41, 3.43, 2.99], [6.28, 6.52, 7.64]], "Ge": [[9.49, 1.64, 10.52], [5.04, 10.54, 0.43], [1.82, 1.35, 10.76], [1.4, 8.9, 6.96], [1.53, 12.86, 13.37], [11.39, 11.55, 10.31], [5.0, 0.84, 9.06], [11.81, 2.39, 1.45], [11.28, 3.67, 8.09], [7.16, 13.44, 6.81], [2.66, 8.17, 10.1], [4.32, 0.25, 1.02], [8.64, 11.83, 4.05], [3.83, 12.62, 4.71], [0.89, 0.98, 0.24], [10.4, 8.24, 1.03], [6.55, 12.07, 2.78], [10.07, 2.92, 13.76], [11.27, 9.98, 2.56], [4.88, 7.37, 12.18], [7.95, 12.76, 9.05], [11.59, 11.78, 12.84], [8.42, 8.74, 12.67], [0.03, 11.18, 4.2], [13.93, 1.58, 7.19]], "Se": [[1.44, 6.59, 6.25], [3.81, 9.47, 11.78], [7.84, 10.91, 11.9], [8.92, 4.04, 8.12], [13.57, 10.31, 2.05], [12.26, 11.11, 5.73], [2.98, 12.06, 1.09], [1.97, 9.95, 4.91], [3.47, 13.25, 8.31], [8.99, 13.79, 5.37], [3.71, 2.63, 9.93], [2.89, 13.4, 11.51], [10.79, 8.34, 12.72], [9.72, 4.52, 11.99], [6.2, 1.55, 7.14], [10.25, 13.5, 9.22], [12.09, 2.7, 10.22], [3.41, 9.28, 8.14], [9.93, 2.03, 2.91], [5.8, 11.7, 6.04], [2.31, 1.64, 2.0], [11.73, 2.04, 6.42], [6.61, 14.01, 10.64], [10.16, 9.77, 9.21], [8.04, 8.61, 0.97], [12.29, 5.73, 7.54], [1.38, 3.36, 6.68], [10.26, 12.1, 2.32], [0.96, 7.59, 13.59], [3.59, 6.04, 10.66], [1.08, 2.67, 12.58], [5.19, 10.14, 2.91], [6.75, 12.36, 0.45], [5.38, 0.09, 3.37], [0.54, 13.48, 3.95]]}}, "density": {"method": "The volume that VASP's r²SCAN+rVV10 gave after the learned potential's quench.", "known_error": "It was about 4% under the measured density in 32 chalcogenide glasses and films.", "g_per_cm3": 4.54}, "thermal_conductivity": {"method": "Calculated by the harmonic theory of Allen and Feldman, in r²SCAN+rVV10 without spin, by our plane-wave PAW DFT code. That relaxed the cell's atoms again at its volume, to 0.003 eV/Å, and found its force constants by perturbation theory, at 300 eV and Γ. They were interpolated to 4×4×4 wavevectors, with the long-ranged forces of the Born charges. A mode's diffusivity sums its couplings to the others by the heat flux, and we gave that sum's delta function a Gaussian's standard deviation of 0.46 meV, which is four spacings of the lower half of the modes. The modes have Bose–Einstein statistics, and the structure is frozen at every temperature. Anharmonicity, the long free paths of sound waves, any electrons' heat and a film's interfaces are left out.", "known_error": "It usually reads low, and it failed its check on changes. For about 35 chalcogenide glasses and films at room temperature, it gave a median of about 0.75 of the measured value, and 0.6 to 1.15 for eight in ten. Most bulk selenides read about 0.7, as did Ge₂Sb₂Te₅, the best-measured film, while one laboratory's films and two Te-rich glasses mostly read high. It followed the changes among bulk Ge–Ga–Se glasses, but among like tellurides it did worse than assuming none. Other temperatures are unchecked, and many such glasses soften or crystallise below 600 K.", "at_300_k_w_per_m_k": 0.161, "along_x_y_and_z_at_300_k_w_per_m_k": [0.188, 0.138, 0.157], "by_temperature_w_per_m_k": {"100 K": 0.143, "150 K": 0.153, "200 K": 0.157, "250 K": 0.16, "300 K": 0.161, "400 K": 0.162, "500 K": 0.163, "600 K": 0.163}}, "dielectric_response": {"method": "Perturbation theory in r²SCAN+rVV10 by our DFT code, on one shifted k-point, with the ions' part from the harmonic modes at Γ. One soft mode can dominate that part in a cell.", "known_error": "These weren't checked against measurements, and defect levels in a quenched cell's gap can inflate them. In 99 chalcogenide cells the electronic constant was a median 6% above that of a method in VASP, and the static one 9%. In this cell, the program warned that the k-points may be too few for this response.", "electronic_dielectric_constant": 9.66, "static_dielectric_constant": 13.0, "mean_born_charges_e": {"As": 0.05, "Ge": 1.97, "Se": -1.46}}, "run_times": ["r²SCAN+rVV10 relaxation, perturbation theory with a field and Allen–Feldman sums in our DFT code (100 atoms): 903 s on 16 vCPUs (AMD EPYC)."]}